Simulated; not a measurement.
{"formula": "Y4Rh7As6", "space_group": "Im-3m", "property": "Bader charges", "method": {"name": "r²SCAN, with Bader's analysis of the density", "program": "our DFT code", "known_error": "In our tests on over 100 crystals, our DFT code's and VASP's mean charges of an element differed by 0.01 e in the median, and by about 0.3 e at most, in perchlorates, where our DFT code's match a calculation with all the electrons."}, "notes": ["Sites are numbered by element in the order of the structure's list, and are given only where an element's atoms differ by 0.05 e or more.", "A Bader charge is not an oxidation state: in a salt it's usually smaller, and in an alloy it also counts how the atoms share the space.", "Our own script averages the atoms' charges, and gives any maximum of the density on a bond between two like atoms of a non-metal or metalloid to those atoms.", "Electrons between the atoms, as in an electride, count as an atom's unless the density has a maximum there."], "values": {"mean_charges_e": {"Y": 1.78, "Rh": -0.53, "As": -0.56}, "charges_of_unlike_sites_e": {"Rh1": -0.27, "Rh2": -0.58}, "mean_basin_volumes_Å3": {"Y": 13.8, "Rh": 17.7, "As": 18.9}}, "structure": {"cell": {"a": 8.362}, "sites": [["Y", "8c", 0.25, 0.25, 0.25], ["Rh", "2a", 0, 0, 0], ["Rh", "12d", 0.25, 0, 0.5], ["As", "12e", 0.3203, 0, 0]], "relaxed_in": "r²SCAN", "starting_structure": "a calculated one from the Alexandria database"}, "ground_state": {"method": "r²SCAN", "program": "our DFT code", "energy_above_hull_meV_per_atom": 8, "magnetic_order": "none"}, "run_times": {"this_property": ["Our DFT code, r²SCAN single point with Bader charges (17 atoms, 7×7×7 k-mesh): 37 s on 4 vCPUs (Intel Xeon)."]}}